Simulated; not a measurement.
{"formula": "Ca(HSeO4)2·H2O", "space_group": "P2_1/c", "property": "band gap", "method": {"name": "HSE06, without phonons or spin–orbit coupling, but for the values that name the coupling", "program": "dft", "known_error": "In our tests on crystals other than halides to which it gave 4 to 6 eV, HSE06 missed 14 measured band gaps by 0.4 eV on average, nearly always too narrow, and 28 edges of absorption by as much, either way."}, "values": {"band_gap_eV": 5.83, "gap_type": "direct", "valence_top_at": "Γ", "conduction_bottom_at": "Γ", "least_direct_gap_eV": 5.83, "band_gap_with_spin_orbit_eV": 5.84}, "structure": {"cell": {"a": 5.743, "b": 14.903, "c": 8.072, "beta": 92}, "sites": [["Ca", "4e", 0.2221, 0.1038, 0.0766], ["H", "4e", 0.1471, 0.2003, 0.5001], ["H", "4e", 0.1627, 0.205, 0.6919], ["H", "4e", 0.2586, 0.5086, -0.0361], ["H", "4e", 0.4861, 0.7043, 0.9083], ["Se", "4e", 0.239, 0.5765, 0.2193], ["Se", "4e", 0.2787, 0.6324, 0.7089], ["O", "4e", 0.0041, 0.6358, 0.1824], ["O", "4e", 0.0235, 0.665, 0.6385], ["O", "4e", 0.2041, 0.5259, 0.3972], ["O", "4e", 0.2348, 0.2281, 0.5925], ["O", "4e", 0.2462, 0.0119, 0.5818], ["O", "4e", 0.2743, 0.5258, 0.7596], ["O", "4e", 0.3146, 0.6888, 0.8928], ["O", "4e", 0.4783, 0.6338, 0.2164], ["O", "4e", 0.4962, 0.6589, 0.5971]], "relaxed_in": "r²SCAN+rVV10", "starting_structure": "a measured one from the Crystallography Open Database"}, "ground_state": {"method": "r²SCAN+rVV10", "program": "dft", "energy_above_hull_meV_per_atom": 1, "band_gap_eV": 4.44, "magnetic_order": "none"}, "notes_on_the_results": {"notes": ["The gap with spin–orbit coupling is HSE06's, plus the 0.01 eV that the coupling adds to the gap in r²SCAN on this structure."]}, "run_times": {"this_property": ["HSE06 single point with band energies (64 atoms, 8 k-points, bands at 4 k-points): 40 s on 32 vCPUs (AMD EPYC).", "r²SCAN single point, 2 runs (64 atoms): 15 s (18 k-points) and 18 s (60 k-points) on 16 vCPUs (AMD EPYC).", "r²SCAN single point with band energies, 2 runs (64 atoms, 18 k-points): 17 s (bands at 5 k-points) and 34 s (bands at 46 k-points) on 16 vCPUs (AMD EPYC).", "r²SCAN+SOC single point with band energies (64 atoms, 18 k-points, with a search for the band edges over many further k-points): 65 s on 16 vCPUs (AMD EPYC).", "Together these used 61 vCPU-minutes.", "Of these, the runs added for a study of the band edges with spin–orbit coupling (methods run: r²SCAN, r²SCAN+SOC) used 40 vCPU-minutes.", "A calculation may also rest on runs that weren't added for it."]}}